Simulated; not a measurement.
{"formula": "NpPd2Si2", "space_group": "I4/mmm", "property": "Bader charges", "method": {"name": "r²SCAN, with Bader's analysis of the density", "program": "our DFT code", "known_error": "In our tests on over 100 crystals, our DFT code's and VASP's mean charges of an element differed by 0.01 e in the median, and by about 0.3 e at most, in perchlorates, where our DFT code's match a calculation with all the electrons."}, "notes": ["A Bader charge is not an oxidation state: in a salt it's usually smaller, and in an alloy it also counts how the atoms share the space.", "Our own script averages the atoms' charges, and gives any maximum of the density on a bond between two like atoms of a non-metal or metalloid to those atoms.", "Electrons between the atoms, as in an electride, count as an atom's unless the density has a maximum there.", "The values leave out spin–orbit coupling.", "The remaining notes are on the crystal's structure and ground state.", "A partly filled 5f shell has several states in r²SCAN, and a calculation can end in one that is up to 0.1 eV per atom above the lowest, with another gap and another ranking of the magnetic orders. In our tests, r²SCAN's volumes for metals with moments on uranium, plutonium or americium ran from 6% too small to 15% too large.", "The ground state's moments on neptunium are the spins alone, without the orbital moments that spin–orbit coupling brings. The real moments on neptunium, and their order, may be quite different, and in many such metals they vanish.", "DFT can miss strong correlation in the 5f bands of neptunium, so the real states at the Fermi level may be quite different.", "r²SCAN can give a metal moments that are too large, or that the real one lacks, and can choose the wrong order."], "caution": "The crystal's structure or ground state is in some doubt; see the notes after the results.", "values": {"mean_charges_e": {"Np": 1.56, "Pd": -0.74, "Si": -0.04}, "mean_basin_volumes_Å3": {"Np": 20.5, "Pd": 18.1, "Si": 15.2}}, "structure": {"cell": {"a": 4.161, "c": 10.06}, "sites": [["Np", "2a", 0, 0, 0], ["Pd", "4d", 0, 0.5, 0.25], ["Si", "4e", 0, 0, 0.3836]], "relaxed_in": "r²SCAN", "starting_structure": "a calculated one from the Materials Project"}, "ground_state": {"method": "r²SCAN", "program": "our DFT code", "energy_above_hull_meV_per_atom": 0, "magnetic_order": "antiferromagnetic"}, "notes_on_the_results": {"notes": ["The remaining notes are on the crystal's structure and ground state.", "Learned potentials relaxed some other structures of this formula and put them higher, and DFT didn't calculate them, so one may still be lower.", "In its magnetic order, a distortion strains the crystal by up to 0.7%, which is averaged out in the structure that is given."]}, "run_times": {"this_property": ["Our DFT code, r²SCAN single point with Bader charges (10 atoms, 525 k-points, spin-polarised): 5.7 min on 16 vCPUs (AMD EPYC)."]}}